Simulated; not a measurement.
{"property": "formation energy and charge levels of a defect in a 2D semiconductor or insulator", "host": "monolayer MoS₂ (2H)", "formula": "MoS2", "defect": "H on a site of S beside a vacancy on a site of S across the layer", "symbol": "H_S–v_S(across)", "series": ["Atoms on a site of S, beside a vacancy on a site of S across the layer, in monolayer MoS₂, with what is put in changing", "Monolayers with H on the site of an anion beside a vacancy on the site of an anion across the layer, with the host changing"], "method": "Plane-wave PAW DFT in our DFT code, on a free-standing monolayer that repeats only in its plane, with no symmetry and no vibrations. r²SCAN+rVV10 made 67 rough relaxations in a cell of 48 sites at one k-point, from different sites, remade bonds, random moves and net spins, and from the lowest neutral shapes among 120 relaxations in a learned potential. The search had no starts from the learned potential PET-MAD. In 3,051 other cases its starts gave a neutral form over 0.1 eV (4% of a typical gap) below the other first starts' in 1.0%, and such a form of another defect in 2.4%. That test covered only neutral states. r²SCAN+rVV10 relaxed the lowest few at each charge in the main cell of 108 sites at Γ, and HSE06, which has no dispersion here, relaxed the lowest few of those, and each charge's shape at the next. r²SCAN+rVV10 also tried HSE06's lowest. rev-vdW-DF2 relaxed only r²SCAN+rVV10's lowest, or failing that HSE06's. Each of these three functionals has its own lattice, which is held. Forces were brought under 0.025 eV/Å. The charges from −2 to +2 were tried. The screened hybrid is a single point on HSE06's structure. It is r²SCAN with a share of exact exchange that follows the sheet's calculated screening, from 6% at short range to 100% at long range. Spin–orbit coupling is only in the values that name it, which are single points with any moment along the normal. Each listed charge's lowest state in the main cell was tested by our DFT code's search for lower electronic states. A charged cell is corrected to a lone defect by our own form of the dielectric-slab correction (after Komsa and others, Phys. Rev. X 4, 031044), with r²SCAN+rVV10's static polarisabilities and the far atoms' potentials.", "lab_check_and_known_error": "This kind missed its lab check for levels, sites and ionisation energies, and passed it for the type of doping. The levels were measured by tunnelling in Mo and W dichalcogenides on substrates, while these sheets are free, and are themselves uncertain by 0.1 to 0.35 eV. With spin–orbit shifts added, HSE06's one-electron levels missed 21 measured depths by 0.30 eV on average (14% of the gap, against a mark of 10%), mostly by being shallower, and ordered 87% of clearly different pairs rightly. Its charge transition levels missed 12 by 0.29 eV (15%), the screened hybrid's by 0.27 (14%), and both ordered only 55% rightly. HSE06 had the measured type of doping in 24 of 26 cases, and the site, shape or spin in 10 of 14, some of them measured on thicker crystals, and two hosts' ionisation energies missed by 3% on average. Before doubtful measurements were set aside those were 25 of 29, 10 of 15 and, for three hosts, 6%. No formation energy was checked against a measurement. In r²SCAN+rVV10, and mostly in Mo and W dichalcogenides, a cell about twice as large moved formation energies and levels by 0.02 eV on average (under 1% of the mean energy or gap), though a shallow carrier's can move by 0.2. In that functional VASP repeated 49 formation energies to 0.02 eV on average (0.7% of their mean size), and 99 levels to under 0.01 eV (0.3% of the gap). In 59 cases from across this kind, a search with three times the starts found an HSE06 state that was over 0.1 eV lower (4% of a typical gap) at 10 of 195 charges, by up to 0.85 eV, though at none in a Mo or W dichalcogenide.", "definitions": "A defect counts as named while its guests stay near their sites and no other atom leaves its own by most of a bond. Other defects of the same atoms, such as swaps, weren't searched in full. Charge transition levels are thermodynamic, between the lowest shapes and spins found at each charge, and include the weakly screened energy of charging a sheet in vacuum. Of the band gaps, only the screened hybrid's and G₀W₀'s have that energy too, so a level just beyond another method's edge (a negative depth) can be inside a free sheet's gap. The screened hybrid's depths can be a few tenths of an eV too large, as its gap is mostly wider than G₀W₀'s and lacks spin–orbit coupling. A substrate or a dielectric would narrow the gap, and make donors and acceptors shallower. A carrier spreads over the cell if its mean weight on the outer half of the atoms is over 60% of that on all. A charge that is only such a carrier isn't counted, and a method that doesn't hold a charge has no value for its levels. A defect that is positive at mid-gap acts as a donor, and one that is negative as an acceptor, while a neutral one may still be a deep trap. There two charges are given where a level lies within 0.1 eV, and a neutral defect's spread carrier counts as given up. The screening length is 2π times the in-plane polarisability. One-electron levels are Kohn–Sham eigenvalues above that method's valence band, aligned by the far atoms with no charge correction. They're among the ten bands on either side of the last filled one, less those that spread over the cell. Without spin or spin–orbit coupling each holds two electrons. HSE06's solid reservoirs have r²SCAN+rVV10's cells, which are scaled to its own minimum unless they hold layers, chains or molecules. In a limit that is rich in one of the host's elements, the monolayer sets the other's, and no further compound is considered. A method in which the monolayer is unstable against its elements has no such limits. Heights count from the bent sheet, and nearest atoms are in Å from the defect's middle, with z along the normal. Moments are Hirshfeld's. A small v is a vacancy.", "notes": ["H_S–v_S(across)(-1) is counted, in r²SCAN+rVV10 and the runs that start from it, with a net spin of 0 μB.", "H_S–v_S(across)(-1) has another spin within 0.05 eV in HSE06, so its spin is undecided.", "At the charge +2, r²SCAN+rVV10 didn't hold a further hole at the defect.", "In HSE06 the level to the charge -2 lies well inside the conduction band, and isn't listed."], "host_values": {"lattice_constants_Å": {"HSE06": [3.15], "r²SCAN+rVV10": [3.172], "rev-vdW-DF2": [3.17]}, "bonds_in_HSE06_Å": {"Mo–S": [2.39]}, "band_gap_eV": {"HSE06": 2.22, "screened hybrid": 2.75, "r²SCAN+rVV10": 1.77, "rev-vdW-DF2": 1.73, "r²SCAN+rVV10 with spin–orbit coupling": 1.73, "G₀W₀ from r²SCAN, on HSE06's structure": 2.49}, "valence_band_from_the_vacuum_eV": {"HSE06": -6.38, "screened hybrid": -6.66, "r²SCAN+rVV10": -6.16, "rev-vdW-DF2": -6.16, "r²SCAN+rVV10 with spin–orbit coupling": -6.12}, "static_screening_length_in_r²SCAN+rVV10_Å": 42.2, "formation_energy_eV_per_formula_unit": {"HSE06": -2.92, "r²SCAN+rVV10": -2.78, "rev-vdW-DF2": -2.68}}, "formation_energy_when_neutral_eV": {"from H₂ gas and α-S": {"HSE06": 5.28, "r²SCAN+rVV10": 5.37, "rev-vdW-DF2": 5.27}, "on the two limits": "They are lower bounds, since a guest's own compounds with the host's elements may form first, which can raise them by several eV.", "Mo-rich, with H from H₂ gas": {"HSE06": 2.36, "r²SCAN+rVV10": 2.6, "rev-vdW-DF2": 2.6}, "S-rich, with H from H₂ gas": {"HSE06": 5.28, "r²SCAN+rVV10": 5.37, "rev-vdW-DF2": 5.27}}, "energy_to_part_it_into_its_two_neutral_defects_eV": {"HSE06": 0.17, "r²SCAN+rVV10": 0.2, "rev-vdW-DF2": 0.17}, "charge_with_the_Fermi_level_at_mid_gap": {"HSE06": "0", "screened hybrid": "0", "r²SCAN+rVV10": "0", "rev-vdW-DF2": "0"}, "charges_stable_within_the_gap": {"HSE06": [1, 0, -1], "screened hybrid": [1, 0, -1]}, "charge_transition_levels": [{"transition": "(+1/0)", "from_the_vacuum_eV": {"HSE06": -5.73, "screened hybrid": -5.71, "r²SCAN+rVV10": -5.71, "rev-vdW-DF2": -5.69, "r²SCAN+rVV10 with spin–orbit coupling": -5.71}, "above_the_valence_band_eV": {"HSE06": 0.65, "screened hybrid": 0.95, "r²SCAN+rVV10": 0.45, "rev-vdW-DF2": 0.47, "r²SCAN+rVV10 with spin–orbit coupling": 0.41}, "below_the_conduction_band_eV": {"HSE06": 1.58, "screened hybrid": 1.8, "r²SCAN+rVV10": 1.32, "rev-vdW-DF2": 1.26, "r²SCAN+rVV10 with spin–orbit coupling": 1.32}}, {"transition": "(0/-1)", "caution": "Some of these results are doubtful; see the notes after them.", "from_the_vacuum_eV": {"HSE06": -4.65, "screened hybrid": -4.61, "r²SCAN+rVV10": -4.67, "rev-vdW-DF2": -4.77, "r²SCAN+rVV10 with spin–orbit coupling": -4.67}, "above_the_valence_band_eV": {"HSE06": 1.73, "screened hybrid": 2.05, "r²SCAN+rVV10": 1.49, "rev-vdW-DF2": 1.39, "r²SCAN+rVV10 with spin–orbit coupling": 1.46}, "below_the_conduction_band_eV": {"HSE06": 0.49, "screened hybrid": 0.7, "r²SCAN+rVV10": 0.28, "rev-vdW-DF2": 0.34, "r²SCAN+rVV10 with spin–orbit coupling": 0.27}, "notes_on_the_results": {"caution": ["At the charge -1, r²SCAN+rVV10 has another shape or spin than HSE06, and rev-vdW-DF2 starts from that."]}}], "agreement_of_the_methods": "HSE06, r²SCAN+rVV10 and rev-vdW-DF2 agree on the sign of the formation energy from the elements, and span 0.10 eV, or 2% of the largest. HSE06, screened hybrid, r²SCAN+rVV10 and rev-vdW-DF2 agree on its charge at mid-gap. From the vacuum, the 4 functionals' (+1/0) levels span 0.04 eV, or 2% of HSE06's gap. From the vacuum, the 4 functionals' (0/-1) levels span 0.16 eV, or 7% of HSE06's gap.", "states": [{"charge": 1, "method": "HSE06", "net_spin_μB": 0, "structure": "One H lies 0.56 Å inwards from a site of S, with 3 Mo at 1.95 Å. A site of S is empty, and around it Mo–Mo is 2.94 Å, against 3.15 Å in the perfect sheet. The two sites are 3.10 Å apart, one above the other.", "Bader_charges_e": ["H -0.45"], "one_electron_levels_in_the_gap_eV": {"HSE06": ["1.40 (×2): empty, 65% on Mo, 30% on S, 6% on H", "2.02 (×2): empty, 64% on Mo, 31% on S, 6% on H"], "r²SCAN+rVV10 with spin–orbit coupling": ["0.85 (×2): empty", "0.92 (×2): empty", "1.47 (×4): empty"]}, "charge_correction_eV": 0.76, "nearest_atoms": ["H 0.00 0.00 1.00", "Mo -1.47 0.85 0.03", "Mo 1.47 0.85 0.03", "Mo 0.00 -1.70 0.03", "S 1.54 2.62 -1.53", "S -1.54 2.62 -1.53", "S 3.04 0.02 -1.53", "S 1.50 -2.64 -1.53", "S -3.04 0.02 -1.53", "S -1.50 -2.64 -1.53", "S -1.55 2.65 1.57", "S 1.52 -2.67 1.56", "S 3.07 0.02 1.56", "S 1.55 2.65 1.56", "S -3.07 0.02 1.57", "S -1.52 -2.67 1.57"]}, {"charge": 0, "method": "HSE06", "net_spin_μB": 1, "structure": "One H lies 0.60 Å inwards from a site of S, with 3 Mo at 1.91 and 1.96 (×2) Å. A site of S is empty, and around it Mo–Mo is 2.89 (×2) and 3.05 Å, against 3.15 Å in the perfect sheet. The two sites are 3.10 Å apart, one above the other.", "largest_moments_μB": ["Mo 0.48", "Mo 0.47", "Mo -0.09", "Mo -0.07"], "Bader_charges_e": ["H -0.46"], "one_electron_levels_in_the_gap_eV": {"HSE06": ["0.62: up, filled, 64% on Mo, 30% on S, 5% on H", "1.79: up, empty, 68% on Mo, 27% on S, 5% on H", "2.07: up, empty, 63% on Mo, 31% on S, 6% on H", "0.05: down, filled, 63% on Mo, 36% on S", "1.83: down, empty, 63% on Mo, 31% on S, 6% on H", "1.89: down, empty, 67% on Mo, 28% on S, 5% on H"], "r²SCAN+rVV10 with spin–orbit coupling": ["0.67: filled", "1.26 (×2): empty", "1.38: empty", "1.49: empty", "1.72: empty"]}, "nearest_atoms": ["H 0.00 0.01 0.96", "Mo 0.00 -1.66 0.04", "Mo 1.52 0.79 0.01", "Mo -1.53 0.79 0.01", "S 1.51 -2.63 -1.53", "S -1.51 -2.63 -1.53", "S -1.54 2.62 -1.53", "S 1.54 2.62 -1.53", "S -1.56 2.63 1.54", "S 1.52 -2.66 1.57", "S 1.56 2.63 1.54", "S -1.53 -2.66 1.56", "S -3.08 0.00 -1.55", "S 3.08 0.00 -1.55", "S 3.10 0.01 1.57", "S -3.10 0.00 1.57", "Mo 0.00 3.57 0.01"]}, {"charge": -1, "method": "HSE06", "net_spin_μB": 2, "structure": "One H lies 0.66 Å inwards from a site of S, with 3 Mo at 1.93 Å. A site of S is empty, and around it Mo–Mo is 2.97 Å, against 3.15 Å in the perfect sheet. The two sites are 3.10 Å apart, one above the other.", "largest_moments_μB": ["Mo 0.64", "Mo 0.64", "Mo 0.64", "Mo -0.10", "Mo -0.10", "Mo -0.10"], "Bader_charges_e": ["H -0.47"], "one_electron_levels_in_the_gap_eV": {"HSE06": ["0.11: up, filled, 64% on Mo, 33% on S", "0.96 (×2): up, filled, 66% on Mo, 28% on S, 6% on H", "0.27: down, filled, 66% on Mo, 31% on S"], "r²SCAN+rVV10 with spin–orbit coupling": ["0.11 (×2): filled", "0.95 (×2): filled", "1.68 (×2): empty"]}, "charge_correction_eV": 0.76, "nearest_atoms": ["H 0.00 0.00 0.90", "Mo 0.00 -1.71 0.00", "Mo -1.48 0.86 0.01", "Mo 1.49 0.86 0.01", "S 1.54 -2.66 -1.54", "S 3.07 0.00 -1.54", "S 1.53 2.66 -1.54", "S -3.07 0.00 -1.54", "S -1.53 -2.66 -1.54", "S -1.53 2.66 -1.54", "S -1.53 -2.67 1.55", "S 1.53 -2.67 1.55", "S 3.08 0.02 1.55", "S 1.55 2.66 1.55", "S -3.08 0.02 1.55", "S -1.55 2.66 1.55"], "next_states_found": [{"higher_by_eV": {"HSE06": 0.03}, "net_spin_μB": 0, "structure": "One H lies 0.66 Å inwards and 0.06 Å sideways from a site of S, with 3 Mo at 1.91 (×2) and 1.93 Å. A site of S is empty, and around it Mo–Mo is 2.69 and 3.05 (×2) Å, against 3.15 Å in the perfect sheet. The two sites are 3.10 Å apart, one above the other. Of the host's atoms, these have drawn together: Mo–Mo from 3.15 to 2.69 Å."}]}], "run_times": ["r²SCAN+rVV10 single point in our DFT code (48 atoms): 16 s on 4 vCPUs (AMD EPYC).", "r²SCAN+rVV10 rough relaxations of the search, up to eight in turn, in our DFT code, 18 runs (47 atoms): 45 to 2,071 s each on 4 vCPUs (AMD EPYC 9755).", "relaxations with a learned potential, and not DFT (47 atoms): 3 s on one shared H100.", "r²SCAN+rVV10 single point in our DFT code, 6 runs (107 to 108 atoms): 28 to 208 s each on 16 vCPUs (AMD EPYC, AMD EPYC 9755).", "r²SCAN+rVV10 relaxation in our DFT code, 9 runs (107 atoms): 108 to 491 s each on 16 vCPUs (AMD EPYC 9755, Intel Xeon 6975P-C).", "HSE06 single point in our DFT code (108 atoms): 13 s on one H200.", "HSE06 relaxation in our DFT code, 8 runs (107 atoms): 11 to 39 s each on one H100.", "HSE06 search for a lower electronic state in our DFT code, 5 runs (107 atoms): 39 to 67 s each on one H100.", "r²SCAN+rVV10 search for a lower electronic state in our DFT code, 5 runs (107 atoms): 373 to 673 s each on 16 vCPUs (AMD EPYC 9755).", "screened hybrid single point in our DFT code (108 atoms): 24 s on one H200.", "screened hybrid single point with a search for a lower electronic state in our DFT code, 4 runs (107 atoms): 48 to 116 s each on one H100.", "rev-vdW-DF2 single point in our DFT code (108 atoms): 30 s on 16 vCPUs (AMD EPYC).", "rev-vdW-DF2 relaxation with a search for a lower electronic state in our DFT code, 4 runs (107 atoms): 107 to 553 s each on 16 vCPUs (AMD EPYC 9755, Intel Xeon 6975P-C).", "r²SCAN+rVV10 spin–orbit single point in our DFT code (108 atoms): 11 s on one H200.", "r²SCAN+rVV10 spin–orbit single point with a search for a lower electronic state in our DFT code, 4 runs (107 atoms): 17 to 39 s each on one H100."]}